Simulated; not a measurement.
{"material": "amorphous Nb₀.₈Y₀.₂O₂.₃ on Si", "family": "amorphous insulators on silicon, germanium and other cubic channels", "design": {"channel": "Si", "host": "Nb", "guest": "Y", "share": 0.2, "nitrogen": 0}, "what": "one cell of amorphous Nb₀.₈Y₀.₂O₂.₃", "formula": "Nb24Y6O69", "method": "Quenched from the melt with the learned potential PET-MAD, which also gave the vibrations, and relaxed with its cell in r²SCAN (our DFT code). The gap with vibrations is from one snapshot, so its difference from the gap at rest is noisy. A gap is at Γ. It passes over one filled level for every 20 anions, and up to as many empty ones that are spread over fewer than ten atoms. Our DFT code is version 0.2.0, and VASP is version 6.6.1, in our patched build r10. PET-MAD gives forces in two ways, as the gradient of its energy and by a quicker direct prediction, which needn't agree with it. This cell was quenched with the gradient, and the glasses in the method's own check against measurements with the direct forces. The optical permittivity is from r²SCAN in VASP.", "check_against_measurements": {"summary": "This method failed its check, against internal photoemission from one group on 12 channels and photoemission from seven groups on silicon. Between channels, a change in the insulator's conduction edge over the channel's valence edge was 0.68 eV off (root mean square), where 0.5 was allowed and predicting no change gives 0.70. A change of insulator was 0.69 eV off for electrons, against 0.64, and 0.87 for holes, against 0.92. Without silica, both were about twice as far off as predicting no change. Against internal photoemission, the conduction edges of insulators other than silica lay 0.5 eV too low on silicon, on average, and 0.5 eV too high on germanium. Barriers for holes were 0.7 eV too high on average, and Al₂O₃'s and HfO₂'s on silicon 0.9 to 2.3 eV too high. Nine of the alloy channels weren't compared, SiGe among them. The channel's gap, which the barrier for electrons subtracts, is unchecked, as are the density, the permittivity and the bonds.", "properties": {}}, "caveats": ["By our own rule, a cell is partly crystallised if its cations' strongest Bragg peak is over half a perfect crystal's. Glassy ones have 0.15 to 0.4 of it, and some lie between.", "The hybrid's gaps of these glasses can miss those of real films by about 2 eV either way. Silica's is 9.9 eV against a measured 8.9 (Afanas'ev and Stesmans, 2000)."], "quench_ps": 13.8, "partly_crystallised": false, "density_g_cm3": 4.173, "optical_permittivity_zz": 4.176, "gap_ev": {"r2scan": 3.459, "hse06": 4.483, "dielectric_dependent_pbe0": 5.151, "dielectric_dependent_pbe0_with_vibrations": 4.986}, "cations": {"Nb": {"anions_around": 5.417, "median_bond_angstrom": 1.939}, "Y": {"anions_around": 6.833, "median_bond_angstrom": 2.288}}, "largest_force_left_ev_angstrom": 0.036, "structure_from_learned_potential": {"lattice_angstrom": [[11.569, 0.0, 0.0], [0.0, 11.569, 0.0], [0.0, 0.0, 11.569]], "sites_fractional": [["O", 0.1205, 0.0672, 0.8447], ["Nb", 0.6574, 0.7115, 0.8704], ["Nb", 0.5351, 0.8925, 0.6763], ["O", 0.8054, 0.744, 0.4924], ["O", 0.1391, 0.9628, 0.0556], ["O", 0.4493, 0.9309, 0.5509], ["O", 0.6206, 0.5395, 0.9675], ["Nb", 0.3567, 0.9325, 0.4016], ["O", 0.5001, 0.9659, 0.0703], ["O", 0.2821, 0.1452, 0.7036], ["Nb", 0.2826, 0.2181, 0.5581], ["O", 0.3754, 0.1501, 0.1886], ["O", 0.999, 0.7618, 0.8974], ["O", 0.0419, 0.3962, 0.33], ["O", 0.7949, 0.6444, 0.7926], ["Nb", 0.3465, 0.7349, 0.8359], ["O", 0.8915, 0.204, 0.8991], ["O", 0.0392, 0.4953, 0.8519], ["Nb", 0.0727, 0.9162, 0.9131], ["O", 0.4866, 0.6948, 0.9242], ["O", 0.6047, 0.5053, 0.1971], ["Nb", 0.9355, 0.6615, 0.4717], ["O", 0.7916, 0.2267, 0.1085], ["O", 0.8567, 0.4345, 0.2073], ["Y", 0.2435, 0.7036, 0.5357], ["O", 0.2345, 0.5422, 0.4316], ["O", 0.7823, 0.6958, 0.0024], ["O", 0.8443, 0.4485, 0.9417], ["Nb", 0.9027, 0.6354, 0.9176], ["O", 0.4215, 0.3015, 0.5665], ["Nb", 0.9946, 0.5211, 0.2038], ["O", 0.1735, 0.3578, 0.6443], ["O", 0.9659, 0.6418, 0.3112], ["O", 0.3669, 0.3789, 0.2764], ["O", 0.6015, 0.3214, 0.7801], ["O", 0.5967, 0.7439, 0.7177], ["O", 0.3046, 0.5691, 0.8428], ["Nb", 0.9728, 0.347, 0.932], ["O", 0.2225, 0.8146, 0.8919], ["O", 0.1005, 0.2801, 0.8401], ["O", 0.0552, 0.7546, 0.5259], ["Y", 0.7167, 0.3999, 0.0813], ["Nb", 0.1802, 0.4681, 0.7665], ["O", 0.4128, 0.1243, 0.9001], ["O", 0.9244, 0.9735, 0.9525], ["Nb", 0.531, 0.0124, 0.9196], ["Nb", 0.2152, 0.0765, 0.1592], ["O", 0.6803, 0.9157, 0.5836], ["Nb", 0.5571, 0.3716, 0.6292], ["O", 0.1906, 0.2966, 0.4401], ["O", 0.0783, 0.1114, 0.5928], ["Nb", 0.2159, 0.4282, 0.3297], ["O", 0.3231, 0.1024, 0.4616], ["O", 0.3986, 0.5254, 0.0643], ["Y", 0.9423, 0.2466, 0.2345], ["O", 0.0223, 0.3445, 0.0802], ["O", 0.9251, 0.2819, 0.6817], ["O", 0.6994, 0.8511, 0.3219], ["O", 0.5289, 0.3168, 0.0646], ["O", 0.1648, 0.5863, 0.6686], ["Y", 0.7236, 0.1673, 0.7695], ["Nb", 0.7664, 0.9184, 0.4537], ["O", 0.6582, 0.2005, 0.5893], ["Y", 0.0121, 0.3495, 0.523], ["O", 0.6688, 0.1013, 0.9423], ["Nb", 0.2618, 0.1894, 0.8661], ["O", 0.358, 0.7485, 0.6791], ["Nb", 0.5279, 0.5999, 0.0983], ["Nb", 0.9985, 0.1505, 0.7395], ["O", 0.2265, 0.1763, 0.0228], ["Nb", 0.0654, 0.9396, 0.5712], ["Nb", 0.8247, 0.0706, 0.0532], ["Nb", 0.703, 0.236, 0.4397], ["O", 0.7303, 0.0732, 0.4052], ["O", 0.1234, 0.1671, 0.2413], ["O", 0.5876, 0.0317, 0.7479], ["O", 0.9307, 0.0684, 0.1666], ["Nb", 0.4695, 0.275, 0.2062], ["O", 0.8758, 0.0578, 0.7216], ["O", 0.9385, 0.5201, 0.5395], ["Y", 0.4621, 0.4501, 0.8838], ["O", 0.4406, 0.896, 0.8233], ["O", 0.0586, 0.8986, 0.7202], ["O", 0.9838, 0.5936, 0.065], ["O", 0.5946, 0.2488, 0.3092], ["Nb", 0.5902, 0.8994, 0.2032], ["O", 0.2121, 0.907, 0.5151], ["O", 0.4942, 0.4991, 0.6947], ["O", 0.4959, 0.9696, 0.3127], ["O", 0.6539, 0.8624, 0.9081], ["O", 0.1647, 0.5111, 0.1992], ["O", 0.3084, 0.3452, 0.8427], ["O", 0.5348, 0.7533, 0.1667], ["O", 0.6522, 0.3967, 0.4998], ["O", 0.2611, 0.9616, 0.2696], ["O", 0.9292, 0.9459, 0.4758], ["O", 0.7201, 0.9715, 0.1289], ["O", 0.8592, 0.2681, 0.4163], ["O", 0.3561, 0.7769, 0.399]]}, "structure_after_r2scan": {"lattice_angstrom": [[11.489, -0.025, 0.04], [-0.025, 11.425, -0.08], [0.04, -0.08, 11.724]], "sites_fractional": [["O", 0.1222, 0.0725, 0.8463], ["Nb", 0.6595, 0.7087, 0.8773], ["Nb", 0.5312, 0.8866, 0.6746], ["O", 0.7985, 0.7381, 0.4854], ["O", 0.1413, 0.9635, 0.0509], ["O", 0.4465, 0.9264, 0.5496], ["O", 0.6213, 0.5399, 0.975], ["Nb", 0.3538, 0.933, 0.4007], ["O", 0.4967, 0.9687, 0.071], ["O", 0.2841, 0.1454, 0.7044], ["Nb", 0.2817, 0.218, 0.5619], ["O", 0.3774, 0.1534, 0.1882], ["O", 0.0028, 0.7601, 0.8943], ["O", 0.0434, 0.3948, 0.3289], ["O", 0.7967, 0.6387, 0.7958], ["Nb", 0.3493, 0.7341, 0.833], ["O", 0.8957, 0.2011, 0.8959], ["O", 0.0375, 0.4973, 0.8579], ["Nb", 0.0751, 0.917, 0.9106], ["O", 0.4859, 0.6872, 0.9227], ["O", 0.5922, 0.5042, 0.1991], ["Nb", 0.9325, 0.658, 0.4721], ["O", 0.7989, 0.2323, 0.1001], ["O", 0.8581, 0.4374, 0.2111], ["Y", 0.2403, 0.7041, 0.5398], ["O", 0.2293, 0.5421, 0.437], ["O", 0.7841, 0.6985, 0.9991], ["O", 0.8439, 0.4484, 0.9456], ["Nb", 0.9071, 0.6318, 0.9152], ["O", 0.4224, 0.3029, 0.5688], ["Nb", 0.9985, 0.5252, 0.2031], ["O", 0.1747, 0.3544, 0.6445], ["O", 0.9727, 0.6442, 0.3154], ["O", 0.3687, 0.3838, 0.2763], ["O", 0.6008, 0.3209, 0.7797], ["O", 0.6025, 0.7447, 0.725], ["O", 0.3058, 0.5665, 0.8391], ["Nb", 0.973, 0.3466, 0.9371], ["O", 0.2234, 0.8127, 0.8878], ["O", 0.1018, 0.2878, 0.84], ["O", 0.0486, 0.7525, 0.5367], ["Y", 0.7176, 0.4056, 0.0878], ["Nb", 0.1797, 0.4647, 0.7694], ["O", 0.4126, 0.1211, 0.8992], ["O", 0.925, 0.9726, 0.948], ["Nb", 0.5328, 0.0083, 0.922], ["Nb", 0.2183, 0.0781, 0.1582], ["O", 0.6748, 0.9109, 0.5796], ["Nb", 0.5606, 0.372, 0.6288], ["O", 0.1933, 0.2961, 0.4406], ["O", 0.0799, 0.1147, 0.5916], ["Nb", 0.2164, 0.4279, 0.3321], ["O", 0.3225, 0.0999, 0.4653], ["O", 0.3918, 0.5218, 0.0598], ["Y", 0.9435, 0.2486, 0.2327], ["O", 0.0266, 0.3496, 0.082], ["O", 0.9268, 0.2843, 0.6828], ["O", 0.7003, 0.8494, 0.3142], ["O", 0.5335, 0.315, 0.0644], ["O", 0.1629, 0.5832, 0.6729], ["Y", 0.7205, 0.1646, 0.7649], ["Nb", 0.7614, 0.9134, 0.4505], ["O", 0.6589, 0.2036, 0.5884], ["Y", 0.013, 0.3453, 0.521], ["O", 0.6708, 0.1, 0.9386], ["Nb", 0.2636, 0.1876, 0.8676], ["O", 0.3649, 0.7477, 0.677], ["Nb", 0.519, 0.5994, 0.0996], ["Nb", 0.9991, 0.1523, 0.7386], ["O", 0.2276, 0.1792, 0.0232], ["Nb", 0.0603, 0.9392, 0.5725], ["Nb", 0.8262, 0.0725, 0.049], ["Nb", 0.7026, 0.2367, 0.4379], ["O", 0.7251, 0.0709, 0.4074], ["O", 0.1254, 0.1696, 0.2398], ["O", 0.586, 0.0265, 0.7479], ["O", 0.9327, 0.0679, 0.1604], ["Nb", 0.4735, 0.2799, 0.2051], ["O", 0.8767, 0.0567, 0.7159], ["O", 0.933, 0.5146, 0.5359], ["Y", 0.4668, 0.4495, 0.8812], ["O", 0.4402, 0.8919, 0.8262], ["O", 0.0611, 0.9051, 0.722], ["O", 0.9803, 0.5997, 0.0689], ["O", 0.6013, 0.2515, 0.3036], ["Nb", 0.5887, 0.903, 0.2024], ["O", 0.2057, 0.9084, 0.5124], ["O", 0.5012, 0.5019, 0.6969], ["O", 0.4957, 0.9713, 0.3144], ["O", 0.6495, 0.8617, 0.9175], ["O", 0.1675, 0.5136, 0.2033], ["O", 0.3107, 0.3449, 0.8418], ["O", 0.5275, 0.7563, 0.1654], ["O", 0.6523, 0.3976, 0.4968], ["O", 0.2612, 0.9632, 0.2679], ["O", 0.924, 0.9446, 0.4774], ["O", 0.7164, 0.9823, 0.1306], ["O", 0.8603, 0.2651, 0.4145], ["O", 0.3487, 0.7754, 0.3988]]}, "run_times": ["r²SCAN and HSE06 on the channel's crystal in our DFT code (8 atoms): 26 s on 16 vCPUs (Intel Xeon).", "melt and quench of the insulator on the channel with PET-MAD, 10 runs (216 atoms): 656 to 1,357 s each on 16 vCPUs (AMD EPYC, Intel Xeon).", "r²SCAN relaxation of the stack in our DFT code, 10 runs (216 atoms): 137 to 649 s each on 16 vCPUs (AMD EPYC, Intel Xeon).", "melt, quench and vibrations of the glass with PET-MAD, on its energy's gradient, 6 runs (99 atoms): 3,350 to 3,581 s each on 4 vCPUs (AMD EPYC).", "r²SCAN relaxation of the glass in our DFT code, 6 runs (99 atoms): 157 to 786 s each on 16 vCPUs (AMD EPYC, Intel Xeon).", "levels of the glass in our DFT code, once with HSE06 and twice with dielectric-dependent PBE0, 6 runs (99 atoms): 423 to 667 s each on 16 vCPUs (Intel Xeon)."]}